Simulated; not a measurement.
{"formula": "C9H12CuN2O7", "space_group": "P-1", "property": "relaxed structure and formation energy", "method": {"name": "r²SCAN+rVV10", "program": "dft", "known_error": "On molecular and organic crystals with hydrogen in our tests, none with a Hubbard U, it put 14 formation energies 0.1 eV per atom below their measured enthalpies, and made volumes 5% too small, on average. Its competing phases and elements may have used any of our builds. Put on one zero, their energies agreed within 0.13 meV per atom in nine of ten, but about one magnetic run in fifty ended in another state."}, "notes": ["The hull is built from a list of measured and predicted phases of these elements, in the same method. Most of those were relaxed by a learned potential and then loosely by DFT, which in a few left the potential's cell as it was.", "In our tests the cohesive energies of 22 transition metals missed by 0.4 eV per atom on average, and a compound carries its elements' errors in proportion.", "The formation energy leaves out zero-point energy, which matters with so much hydrogen, and in our tests those of compounds rich in N–H bonds lay 0.06 to 0.19 eV per atom below their measured enthalpies.", "The cohesive energy is relative to free atoms, and not to free molecules.", "An organic compound can lie far above the hull and still keep, since its bonds change only over high barriers.", "The groups are judged by their atoms' distances, and leave out bonds to metals.", "A label such as N1 counts that element's sites, in the structure's order.", "The formation energy is relative to N₂ molecules, H₂ molecules, fcc Cu, graphite and O₂ molecules.", "Our list of phases has no other structure of this formula, so none was compared.", "r²SCAN binds monovalent Cu in oxides too weakly against divalent Cu and the metal, by about 0.1 eV for each Cu atom in our test against measurement. So it makes Cu₂O unstable against CuO and Cu, though the real one is stable.", "Without a U, the gap in r²SCAN+rVV10 of a compound with moments on an open d shell can be several times too narrow.", "r²SCAN+rVV10 can choose the wrong magnetic order, or give one to a crystal that really has none."], "caution": "Some of these results are doubtful; see the notes after them.", "values": {"formation_energy_eV_per_atom": -0.572, "energy_above_hull_meV_per_atom": 154, "cohesive_energy_eV_per_atom": 4.8, "band_gap_eV": 1.99, "gap_is_direct": true, "least_direct_gap_eV": 1.99, "density_g_per_cm3": 1.89, "volume_Å3_per_atom": 9.18, "magnetic_order": "ferromagnetic", "kind_of_order_is_decided_in_this_method": false, "net_moment_μB_per_formula_unit": 1.0, "covalent_groups_of_non_metals_per_formula_unit": {"C6H6N2O": 1, "C3H2O4": 1, "H2O": 2}, "dimensions_of_bonding": 0, "is_polar": false, "nearest_neighbours_Å": {"H–O": 0.98, "N–H": 1.02, "H–C": 1.08, "C–O": 1.25, "N–C": 1.31, "Cu–O": 1.92}, "neighbours": {"N1": "2 H at 1.02 and 1.03 Å (120° apart) and 1 C at 1.31 Å", "N2": "2 C at 1.33 and 1.35 Å (120° apart) and 1 Cu at 1.98 Å", "H1 and H2": "1 N at 1.02 to 1.03 Å, facing 1 O at 1.79 to 1.92 Å (N–H···O 161 to 175°)", "H3, H4, H5, H7, H11 and H12": "1 C at 1.08 to 1.10 Å", "H6, H8, H9 and H10": "1 O at 0.98 Å, facing 1 O at 1.77 to 1.85 Å (O–H···O 163 to 176°)", "Cu": "4 O (2 at 1.92, 1 at 1.96 and 1 at 2.27 Å) and 1 N at 1.98 Å [CuO₄N square pyramid]", "C1": "1 O at 1.26 Å, 1 N at 1.31 Å (O–C–N 122°) and 1 C at 1.49 Å", "C2, C6 and C8": "1 H at 1.08 Å and 2 C at 1.39 Å (C–C–C 118 to 119°)", "C3": "2 H at 1.09 and 1.10 Å (106° apart) and 2 C at 1.51 and 1.52 Å (C–C–C 121°)", "C4 and C7": "2 O at 1.25 to 1.27 Å (121° apart) and 1 C at 1.51 to 1.52 Å", "C5": "1 N at 1.35 Å and 2 C at 1.39 and 1.49 Å", "C9": "1 H at 1.08 Å, 1 N at 1.33 Å and 1 C at 1.39 Å (N–C–C 122°)", "O1 and O6": "1 C at 1.25 Å", "O2": "2 H at 0.98 Å (104° apart)", "O3, O4 and O7": "1 C at 1.26 to 1.27 Å and 1 Cu at 1.92 to 1.96 Å (C–O–Cu 115 to 127°)", "O5": "2 H at 0.98 Å (105° apart) and 1 Cu at 2.27 Å"}, "lowest_mixture_of_other_formulas": [{"formula": "NH4HCO3", "space_group": "Pccn", "share_of_atoms": 0.645, "formation_energy_eV_per_atom": -0.965, "structure_is_from": "the Materials Project"}, {"formula": "C", "share_of_atoms": 0.226}, {"formula": "H2O", "space_group": "R-3", "share_of_atoms": 0.097, "formation_energy_eV_per_atom": -1.067, "structure_is_from": "the Materials Project"}, {"formula": "Cu", "share_of_atoms": 0.032}], "energy_above_that_mixture_meV_per_atom": 154}, "structure": {"cell": {"a": 7.688, "b": 8.378, "c": 10.223, "alpha": 71.03, "beta": 84.02, "gamma": 66.08}, "sites": [["N", "2i", -0.0047, 0.0084, 0.1939], ["N", "2i", 0.4128, 0.5929, 0.2473], ["H", "2i", 0.0554, 0.8718, 0.8868], ["H", "2i", 0.0882, 0.0164, 0.7237], ["H", "2i", 0.0292, 0.7349, 0.4365], ["H", "2i", 0.0829, 0.3153, 0.1333], ["H", "2i", 0.1294, 0.3955, 0.2578], ["H", "2i", 0.1705, 0.2569, 0.8741], ["H", "2i", 0.2052, 0.4138, 0.5963], ["H", "2i", 0.2688, 0.0633, 0.487], ["H", "2i", 0.3729, 0.0161, 0.6241], ["H", "2i", 0.3486, 0.0964, 0.848], ["H", "2i", 0.3639, 0.66, 0.7071], ["H", "2i", 0.5107, 0.2162, 0.5225], ["Cu", "2i", 0.5017, 0.2872, 0.9327], ["C", "2i", 0.1652, 0.8876, 0.1807], ["C", "2i", 0.1648, 0.6438, 0.4097], ["C", "2i", 0.1868, 0.3549, 0.166], ["C", "2i", 0.1871, 0.5227, 0.0496], ["C", "2i", 0.2464, 0.7027, 0.2859], ["C", "2i", 0.2602, 0.466, 0.4967], ["C", "2i", 0.3654, 0.1815, 0.2072], ["C", "2i", 0.4319, 0.3541, 0.4564], ["C", "2i", 0.4962, 0.5777, 0.6698], ["O", "2i", 0.0628, 0.675, 0.0508], ["O", "2i", 0.2504, 0.0386, 0.5865], ["O", "2i", 0.2657, 0.9225, 0.0788], ["O", "2i", 0.3034, 0.5089, 0.9516], ["O", "2i", 0.2946, 0.229, 0.8311], ["O", "2i", 0.3752, 0.0693, 0.3246], ["O", "2i", 0.501, 0.1496, 0.1237]], "relaxed_in": "r²SCAN+rVV10", "before_relaxation": {"source": "a measured one from the Crystallography Open Database", "space_group": "P-1", "cell": {"a": 8.057, "b": 8.769, "c": 10.409, "alpha": 68.54, "beta": 81.36, "gamma": 63.93}, "sites": [["N", "2i", 0.0098, 0.0024, 0.1857], ["N", "2i", 0.4164, 0.5891, 0.2407], ["H", "2i", 0.035, 0.893, 0.877], ["H", "2i", 0.0531, 0.0234, 0.7417], ["H", "2i", 0.0626, 0.7205, 0.429], ["H", "2i", 0.0908, 0.3254, 0.1416], ["H", "2i", 0.1302, 0.3888, 0.2506], ["H", "2i", 0.2034, 0.253, 0.864], ["H", "2i", 0.2201, 0.4275, 0.5798], ["H", "2i", 0.255, 0.074, 0.515], ["H", "2i", 0.346, 0.005, 0.634], ["H", "2i", 0.357, 0.1249, 0.851], ["H", "2i", 0.3832, 0.6545, 0.7003], ["H", "2i", 0.4989, 0.24, 0.5138], ["Cu", "2i", 0.4984, 0.2922, 0.9437], ["C", "2i", 0.1736, 0.8826, 0.1707], ["C", "2i", 0.1755, 0.6432, 0.4048], ["C", "2i", 0.1795, 0.3549, 0.1693], ["C", "2i", 0.182, 0.5229, 0.0549], ["C", "2i", 0.2541, 0.6986, 0.2797], ["C", "2i", 0.2693, 0.4685, 0.4942], ["C", "2i", 0.3546, 0.182, 0.2145], ["C", "2i", 0.4347, 0.3571, 0.455], ["C", "2i", 0.4949, 0.5787, 0.6735], ["O", "2i", 0.058, 0.6694, 0.0558], ["O", "2i", 0.2447, 0.0414, 0.5992], ["O", "2i", 0.2704, 0.9138, 0.067], ["O", "2i", 0.3025, 0.5105, 0.9613], ["O", "2i", 0.3096, 0.2335, 0.8378], ["O", "2i", 0.3614, 0.0763, 0.3327], ["O", "2i", 0.4872, 0.1487, 0.1327]]}}, "measured": ["Measured at 293 K: a = 8.057 Å, b = 8.769 Å, c = 10.409 Å, α = 68.54°, β = 81.36° and γ = 63.93° (Acta Crystallographica E, 2004; COD 2203300). The relaxed volume is 7.5% smaller. In the measured cell, the relaxed fractional coordinates put every atom but H within 0.18 Å of its measured place, and every H within 0.33 Å. A measured place of H is often rough, above all where it was found with X-rays, which hardly see H and put it too near the atom that it is bonded to."], "notes_on_the_results": {"notes": ["DFT reaches this structure both by itself and after a learned potential has taken the relaxation's first steps. No distortion of lower symmetry was looked for, except any that an order of spins or orbitals brings, so the crystal may be unstable against one.", "The lowest orders that were compared lie within 1 meV per magnetic atom of each other, so in this method the crystal would order only below about 10 K, if at all, unless other pairs of spins couple more strongly.", "Its volume ends 7% smaller than in the measured structure from which it began. The calculation leaves out thermal and zero-point expansion.", "The strongest bonds, judged by their lengths, form separate CuC₉O₆N₂H₁₀ and H₂O groups, and the shortest contact between those is H–O at 1.77 Å. Between atoms other than H it is O–O at 2.72 Å.", "The magnetic order is undecided, since the lowest states are too close to rank with confidence.", "The band gap is direct, at the zone-boundary point k = (0.5, 0, 0). Both edges of the gap belong to the minority spin. The valence bands are as high at a point near k = (0.27, 0.07, 0.5), to within 0.01 eV. Here k is in the reciprocal axes of the conventional cell."]}, "run_times": {"relaxation_and_ground_state": ["The learned potential PET-MAD, first guess at the structure, which DFT may not use (62 atoms): 40 s on 4 vCPUs (AMD EPYC).", "r²SCAN+rVV10 single point, 25 runs: from 6 s (62 atoms, 12 k-points, light settings) to 25 s (124 atoms, 9 k-points, spin-polarised, light settings) on 16 vCPUs, summing to 7.7 min.", "r²SCAN+rVV10 relaxation, 5 runs (62 atoms, spin-polarised): from 39 s (12 k-points, 9 steps) to 2.2 min (80 k-points, 2 steps) on 16 vCPUs (Intel Xeon), summing to 6.6 min.", "r²SCAN+rVV10 single point with band energies, 2 runs (62 atoms, 80 k-points, spin-polarised): 92 s (bands at 96 k-points) and 1.8 min (bands at 62 k-points) on 16 vCPUs (Intel Xeon).", "Together these used 4.7 vCPU-hours."]}}